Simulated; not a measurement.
{"formula": "TiCoIrZn", "space_group": "F-43m", "property": "a calculation that gave no result", "of": {"calculation": "magnetocrystalline anisotropy", "settings": {"functional": "r2SCAN", "self-consistent": false}}, "method": {"name": "magnetocrystalline anisotropy, for the crystal as relaxed in r²SCAN", "program": "dft"}, "notes": ["The remaining notes are on the crystal's structure and ground state.", "r²SCAN can give a metal moments that are too large, or that the real one lacks, and can choose the wrong order."], "caution": "The crystal's structure or ground state is in some doubt; see the notes after the results.", "structure": {"cell": {"a": 5.968}, "sites": [["Ti", "4a", 0, 0, 0], ["Co", "4c", 0.25, 0.25, 0.25], ["Ir", "4d", 0.75, 0.75, 0.75], ["Zn", "4b", 0.5, 0.5, 0.5]], "relaxed_in": "r²SCAN", "starting_structure": "a calculated one from the Open Quantum Materials Database"}, "ground_state": {"method": "r²SCAN", "program": "dft", "energy_above_hull_meV_per_atom": 0, "magnetic_order": "antiferromagnetic"}, "notes_on_the_results": {"notes": ["The anisotropy is not settled, since the spins' response to spin–orbit coupling comes out unstable. An unstable response may be the method's fault, or the calculated collinear order may be no minimum.", "The remaining notes are on the crystal's structure and ground state.", "In its magnetic order, a distortion strains the crystal by up to 0.7%, which is averaged out in the structure that is given."]}, "run_times": {"this_calculation": ["r²SCAN single point with force-theorem magnetic anisotropy, stopped by an error, 3 runs (16 atoms, 245 k-points, spin-polarised): 1.7 to 4.3 min each on 16 vCPUs, summing to 8.2 min."]}}